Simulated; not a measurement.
{"formula": "Mn(OH)Br", "space_group": "C2/m", "property": "magnetocrystalline anisotropy and orbital moments", "method": {"name": "r²SCAN with spin–orbit coupling, in the projected form, by second variation", "program": "dft", "known_error": "On insulators with first-row d³ or high-spin d⁵ ions in our tests, it missed the measured anisotropy by up to 0.35 meV per magnetic atom. On eight of those in the DFT code, second variation missed by up to 0.13 meV, which was half of that crystal's measured value, and gave the wrong sign for one with a tiny anisotropy. r²SCAN has no unique form for spins that can tilt. On 60 random magnets with small cells, in the DFT code but with older PAW data and coarser k-meshes, the spin–orbit part in its multicollinear form, which we trust less, differed from the projected form's by a median of 21%, and had the other sign for 6. In the projected form, second variation came within 10% of self-consistent runs for 56 of the 58 of those that had both."}, "notes": ["These values belong to the calculated collinear order, which may well not be the real one, and another order would have others.", "In the calculated order, spins are opposed in half of the Mn–Mn pairs at 3.25 Å and in all at 3.61 Å. The real crystal's pattern can be another.", "Spin–orbit coupling is added to the collinear state by second variation. In r²SCAN the spin moments within atomic spheres are Mn ±4.18 μB. This calculation leaves out the U, so its moments and gap differ from the ground state's. Without spin–orbit coupling, and on a rough k-mesh, the gap is about 3.2 eV.", "The anisotropy is for 0 K, and includes the dipolar energy. We haven't tested the orbital moments against measurements.", "The remaining notes are on the crystal's structure and ground state.", "In our tests on oxides of divalent Mn or Ni, the gap in r²SCAN with a U was mostly too narrow, by up to 1.8 eV.", "r²SCAN+U+rVV10 can choose the wrong magnetic order, or give one to a crystal that really has none."], "caution": "Some of these results are doubtful; see the notes after them.", "values": {"anisotropy_constant_MJ_per_m3": 0.057, "anisotropy_energy_meV_per_magnetic_atom": 0.022, "easy_axis": "[−0.79 1 0.37]", "hard_axis": "[−0.04 1 −0.52]", "direction_is_clear_of_the_known_error": false, "orbital_moments_μB": {"spins along [−0.79 1 0.37]": {"Mn": 0.006}, "spins along [0.34 1 0.85]": {"Mn": 0.005}}}, "structure": {"cell": {"a": 11.917, "b": 3.613, "c": 6.136, "beta": 110.28}, "sites": [["Mn", "4i", 0.2371, 0, 0.2727], ["O", "4i", 0.3355, 0, 0.643], ["H", "4i", 0.4219, 0, 0.6913], ["Br", "4i", 0.1057, 0, 0.8178]], "relaxed_in": "r²SCAN+U+rVV10 (U = 1.7 eV on Mn)", "starting_structure": "a calculated one, made by putting other elements into a structure from the Materials Project or the Crystallography Open Database and relaxing it with the learned potential PET-OMat"}, "ground_state": {"method": "r²SCAN+U+rVV10", "program": "dft", "energy_above_hull_meV_per_atom": 0, "magnetic_order": "antiferromagnetic"}, "notes_on_the_results": {"notes": ["The easiest direction comes out as [−0.79 1 0.37]. Spins along [0.34 1 0.85] cost 0.0219 meV per magnetic atom more, and along [−0.04 1 −0.52], the hardest, 0.0673. The barrier between the first two is K = 0.057 MJ/m³. K is less than semilocal functionals usually miss by in an insulator, so which direction is easier isn't settled. The order has less symmetry than the crystal, and this is for the domain whose spins are reversed by the shortest step along [110] and kept by that along [1 −1 0].", "In meV per magnetic atom, the energy along [0.34 1 0.85] less that along [−0.79 1 0.37] is made of +0.0208 from spin–orbit coupling in second variation and +0.0011 from the dipolar fields between the atoms (without a sample's shape). Half the change in each element's spin–orbit energy is Mn −0.0051, O +0.0031, H +0.0000, Br +0.0217. That splits what two elements cause together equally between them, and would add up to the first part if second order were exact.", "Orbital moments are means over a site's atoms, projected on orthogonalised (Löwdin) atomic orbitals, in second variation, and positive where parallel to the atom's spin.", "The dipolar part is summed over the spin density of the run without spin–orbit coupling. It leaves out each atom's field on itself, taking an atom to be all the points that lie nearest to it. With touching spheres as the atoms, it would be +0.0069 meV per magnetic atom, in place of +0.0011.", "In its projected form, r²SCAN sees the spin density only along the direction that is being tested, so a tilt of the spins away from that direction has no exchange field.", "The finest k-mesh has 384 points, with a smearing of 0.05 eV. The directions are compared by their free energies at that smearing. The PAW data and the cutoff, of 594 eV, are the defaults of the DFT code."]}, "run_times": {"this_property": ["r²SCAN single point (16 atoms, 48 k-points, spin-polarised): 26 s on 4 vCPUs (Intel Xeon).", "NumPy and SciPy, dipolar sum over the spin density: 12 s on 4 vCPUs (Intel Xeon).", "r²SCAN single point with force-theorem magnetic anisotropy, continued from the converged state (16 atoms, 48 k-points, 384-point k-mesh for the non-self-consistent bands, spin-polarised): 8.9 min on 4 vCPUs (Intel Xeon).", "Together these used 38 vCPU-minutes."]}}